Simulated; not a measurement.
{"material": "amorphous Si₇₇Y₂₃ oxide", "family": "silicate glasses and oxynitrides", "design": {"base": "Si", "second": "Y", "second_percent": 23, "third": null, "third_percent": 0, "fourth": null, "fourth_percent": 0, "nitrogen": 0}, "nominal_atomic_percent": {"O": 65.34, "Si": 26.69, "Y": 7.97}, "method": "One cell of this glass, which learned potentials quenched from the melt and DFT then relaxed. One cell's values scatter about the glass's. Springs kept the hot anions from pairing. So fast a quench leaves more disorder than a real glass has, and the composition may really crystallise or unmix. VASP then calculated the cells in r²SCAN+rVV10 at one k-point, without spin. A cell counts as relaxed if no force is over 0.15 eV/Å. A learned potential proposes how the ions follow a strain or a field, and directions in which it slides are pinned. That can leave one cell's modulus a fifth too high. The moduli are Voigt's averages, an upper bound. Neighbours are counted within 1.32 times the cation's usual distance to its three nearest anions, and their means are over the cations. The mean bond length averages each kind of bond's median. The formation energy is from the elements' crystals and molecules, whose runs had their own cutoff and k-meshes, with no correction. The electrons' responses are plain r²SCAN's. The spectrum is of independent electrons on a finer mesh, with the empty bands raised by HSE06's shift. Tauc's line is fitted where α is 30,000 to 200,000 per cm, and no gap is given where it ends well below the cells' lowest transitions. The index is at 633 nm, from ε∞ in a finite field, with that spectrum's dispersion.", "check_against_measurements": {"summary": "Against measurements on dense films and bulk glasses of oxides and oxynitrides, this method's mean error, and its root-mean-square error in a change, were: density 1% low and 5% (45 cases); Young's modulus 18% low and 21% (29 cases); index 1% high and 3% (34 cases); dielectric constant κ 3% low and 37% (76 cases); Tauc gap 13% low and 23% (31 cases, and 1 with no value). Over amorphous materials of all sorts, they were 1% high and 2% for 50 bond lengths, and 1% high and 13% for 53 coordination numbers. No formation energy or thermal conductivity was compared.", "properties": {"density": {"bar": "met", "least_change_taken_as_resolved": "12%"}, "Young's modulus": {"bar": "missed, with an error in a change of 21% (23% among films), against a bar of 11% and 64% for predicting no change", "least_change_taken_as_resolved": "26%"}, "refractive index": {"bar": "missed, with an error in a change of 4.1% among films, against a bar of 3.5% and 19% for predicting no change", "least_change_taken_as_resolved": "7%"}, "dielectric constant κ": {"bar": "missed, with an error in a change of 37% (45% among films), against a bar of 15% and 90% for predicting no change", "least_change_taken_as_resolved": "57%"}, "Tauc gap": {"bar": "missed, with an error in a change of 23%, against a bar of 9% and 39% for predicting no change", "least_change_taken_as_resolved": "26%"}, "mean bond length": {"bar": "missed, with an error in a change of 2.7% among films, against a bar of 2% and 22% for predicting no change", "least_change_taken_as_resolved": "4%"}, "mean coordination number": {"bar": "missed, with an error in a change of 13% (15% among films), against a bar of 10% and 69% for predicting no change", "least_change_taken_as_resolved": "17%"}}}, "atoms_in_the_cell": {"O": 66, "Si": 27, "Y": 8}, "density_g_per_cm3": 2.863, "youngs_modulus_gpa": 76.792, "mean_coordination": 4.543, "mean_bond_length_angstrom": 1.862, "formation_energy_ev_per_atom": -3.138, "bulk_modulus_gpa": 59.028, "shear_modulus_gpa": 29.923, "failures": [], "structure_from_the_learned_potential": {"cubic_cell_side_angstrom": 11.39, "positions_angstrom": {"O": [[9.282, 1.126, 1.013], [10.199, 7.392, 2.305], [2.983, 6.53, 6.536], [0.334, 2.959, 0.293], [7.796, 8.993, 4.575], [0.419, 3.15, 9.032], [6.746, 7.368, 6.326], [9.762, 9.851, 2.508], [6.266, 0.332, 7.638], [7.639, 6.491, 8.742], [4.718, 1.244, 9.915], [6.822, 1.22, 11.316], [9.762, 9.455, 9.223], [1.914, 9.387, 7.111], [0.08, 5.125, 1.787], [8.281, 10.265, 11.357], [6.027, 10.631, 5.232], [4.238, 8.559, 7.767], [1.36, 3.187, 6.52], [3.925, 10.961, 6.586], [4.664, 11.377, 0.936], [10.474, 5.429, 4.107], [2.954, 6.711, 9.202], [9.368, 7.191, 5.875], [6.643, 7.237, 2.537], [8.437, 7.797, 11.198], [9.83, 0.158, 7.431], [5.12, 6.099, 7.936], [4.553, 2.579, 0.774], [10.839, 9.303, 6.715], [2.346, 5.485, 4.192], [5.421, 9.588, 2.748], [10.488, 1.766, 5.258], [0.661, 0.283, 2.648], [1.34, 5.099, 10.537], [3.942, 4.799, 10.771], [3.775, 3.254, 4.143], [3.203, 10.613, 9.092], [4.557, 0.916, 3.283], [0.947, 7.578, 5.348], [3.342, 7.998, 4.341], [2.917, 10.6, 2.645], [8.549, 0.207, 5.188], [10.697, 9.02, 0.202], [4.078, 4.801, 2.014], [8.743, 0.86, 9.743], [1.54, 3.112, 2.629], [2.781, 4.193, 8.521], [2.515, 1.626, 8.346], [5.005, 5.654, 4.209], [8.327, 9.36, 7.092], [2.341, 0.952, 10.946], [5.268, 1.717, 5.646], [7.557, 11.075, 2.961], [9.62, 4.601, 6.469], [1.077, 10.141, 4.73], [10.135, 4.763, 10.466], [7.04, 4.728, 6.837], [0.916, 8.999, 2.323], [7.953, 5.515, 4.491], [8.125, 3.747, 8.913], [6.317, 2.95, 3.429], [8.816, 5.276, 1.733], [8.386, 2.309, 6.879], [6.312, 4.614, 0.491], [10.463, 2.885, 2.809]], "Si": [[2.425, 6.92, 5.062], [5.371, 0.258, 6.345], [3.792, 6.994, 7.847], [9.39, 1.161, 6.24], [0.172, 3.503, 1.809], [1.732, 3.035, 8.05], [4.533, 10.868, 2.509], [7.448, 10.643, 4.482], [10.784, 8.826, 1.818], [8.371, 3.923, 7.33], [1.384, 10.305, 3.151], [9.301, 5.685, 5.249], [10.152, 5.788, 2.442], [3.771, 4.804, 3.641], [0.844, 9.09, 5.954], [8.406, 0.541, 11.255], [5.086, 2.255, 4.121], [3.107, 0.77, 9.571], [4.754, 4.248, 0.635], [2.742, 5.208, 9.775], [6.67, 6.166, 7.541], [0.124, 4.009, 10.388], [3.332, 9.902, 7.649], [9.305, 9.069, 10.73], [9.724, 9.949, 7.686], [8.125, 8.2, 6.011], [5.217, 1.247, 0.089]], "Y": [[0.42, 3.475, 4.695], [5.465, 7.801, 4.24], [2.346, 1.374, 1.592], [7.07, 1.764, 8.931], [8.202, 5.544, 10.665], [7.63, 8.98, 1.912], [6.854, 5.011, 2.775], [9.78, 0.728, 2.996]]}}, "structure_relaxed_by_dft": {"cubic_cell_side_angstrom": 11.357, "positions_angstrom": {"O": [[9.249, 1.169, 1.013], [10.123, 7.393, 2.32], [3.036, 6.516, 6.506], [0.168, 3.002, 0.203], [7.764, 8.971, 4.551], [0.362, 3.209, 8.918], [6.713, 7.354, 6.297], [9.758, 9.859, 2.542], [6.251, 0.321, 7.624], [7.652, 6.512, 8.687], [4.677, 1.251, 9.907], [6.799, 1.216, 11.298], [9.74, 9.446, 9.206], [1.908, 9.313, 7.158], [0.095, 5.147, 1.765], [8.275, 10.26, 11.341], [5.98, 10.601, 5.209], [4.257, 8.548, 7.785], [1.386, 3.117, 6.444], [3.887, 10.934, 6.609], [4.658, 11.315, 0.944], [10.455, 5.424, 4.091], [2.948, 6.689, 9.177], [9.342, 7.191, 5.863], [6.642, 7.163, 2.503], [8.399, 7.795, 11.178], [9.817, 0.174, 7.399], [5.125, 6.075, 7.952], [4.552, 2.561, 0.809], [10.799, 9.267, 6.706], [2.331, 5.429, 4.191], [5.441, 9.501, 2.734], [10.438, 1.775, 5.214], [0.708, 0.292, 2.711], [1.359, 5.059, 10.501], [3.958, 4.722, 10.678], [3.743, 3.188, 4.042], [3.174, 10.579, 9.127], [4.568, 0.877, 3.268], [0.953, 7.523, 5.372], [3.335, 7.941, 4.289], [2.943, 10.517, 2.685], [8.496, 0.212, 5.175], [10.668, 9.008, 0.227], [4.013, 4.805, 1.965], [8.694, 0.887, 9.7], [1.54, 3.122, 2.513], [2.763, 4.176, 8.445], [2.445, 1.61, 8.386], [4.997, 5.573, 4.178], [8.288, 9.357, 7.074], [2.339, 0.964, 11.009], [5.217, 1.711, 5.644], [7.516, 11.051, 2.928], [9.601, 4.607, 6.461], [1.116, 10.088, 4.771], [10.116, 4.922, 10.318], [7.018, 4.72, 6.811], [0.919, 8.961, 2.357], [7.933, 5.517, 4.481], [8.084, 3.753, 8.9], [6.329, 2.908, 3.439], [8.812, 5.233, 1.708], [8.355, 2.317, 6.853], [6.292, 4.59, 0.493], [10.443, 2.903, 2.777]], "Si": [[2.427, 6.878, 5.044], [5.336, 0.249, 6.342], [3.807, 6.983, 7.838], [9.351, 1.168, 6.211], [0.15, 3.516, 1.728], [1.705, 3.017, 7.993], [4.55, 10.782, 2.512], [7.401, 10.621, 4.452], [10.755, 8.814, 1.844], [8.35, 3.924, 7.315], [1.406, 10.256, 3.193], [9.287, 5.685, 5.237], [10.128, 5.783, 2.431], [3.744, 4.761, 3.596], [0.85, 9.035, 5.984], [8.386, 0.565, 11.22], [5.079, 2.22, 4.107], [3.062, 0.769, 9.608], [4.732, 4.227, 0.62], [2.743, 5.173, 9.716], [6.659, 6.159, 7.513], [0.078, 4.061, 10.284], [3.317, 9.871, 7.683], [9.284, 9.062, 10.71], [9.692, 9.936, 7.67], [8.093, 8.194, 5.993], [5.201, 1.229, 0.106]], "Y": [[0.431, 3.45, 4.636], [5.461, 7.72, 4.201], [2.441, 1.363, 1.698], [7.009, 1.783, 8.904], [8.163, 5.56, 10.624], [7.623, 8.921, 1.904], [6.874, 4.95, 2.755], [9.761, 0.749, 2.989]]}}, "run_times": ["melt and quench on the learned potential PET-MAD-S 1.6 (with VASP's single points, to correct its pressure), 6 runs (98 to 101 atoms): 4,347 to 7,989 s each on 4 vCPUs (AMD EPYC, Intel Xeon).", "r²SCAN+rVV10 relaxation in VASP, 6 runs (98 to 101 atoms): 223 to 886 s each on 16 vCPUs (AMD EPYC, Intel Xeon).", "r²SCAN response to a field in VASP, 4 runs (101 atoms): 926 to 1,948 s each on 16 vCPUs (AMD EPYC, Intel Xeon).", "r²SCAN+rVV10 force constants in VASP, 4 runs (101 atoms): 650 to 3,383 s each on 16 vCPUs (AMD EPYC).", "r²SCAN+rVV10 elastic constants in VASP, 6 runs (98 to 101 atoms): 940 to 1,371 s each on 16 vCPUs (AMD EPYC).", "HSE06 levels in VASP, 4 runs (101 atoms): 181 to 242 s each on 16 vCPUs (AMD EPYC).", "r²SCAN optical spectrum in VASP, 4 runs (101 atoms): 385 to 689 s each on 16 vCPUs (AMD EPYC, Intel Xeon)."]}